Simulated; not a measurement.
{"formula": "CrPS4", "space_group": "C2/m", "property": "relaxed structure and formation energy", "method": {"name": "r²SCAN+rVV10", "program": "dft", "known_error": "On layered crystals in our tests, it missed measured formation enthalpies by 0.08 eV per atom and volumes by 1.9% on average. Its competing phases and elements may have used any of our builds. Put on one zero, their energies agreed within 0.13 meV per atom in nine of ten, but about one magnetic run in fifty ended in another state."}, "notes": ["The hull is built from a list of measured and predicted phases of these elements, in the same method. Most of those were relaxed by a learned potential and then loosely by DFT, which in a few left the potential's cell as it was.", "In our tests the cohesive energies of 22 transition metals missed by 0.4 eV per atom on average, and a compound carries its elements' errors in proportion.", "A label such as S1 counts that element's sites, in the structure's order.", "Our list of phases has no other structure of this formula, so none was compared.", "Its gap is called direct or indirect in the zone of the magnetic cell, which is twice as large as the crystal's primitive cell and folds its bands.", "Without a U, the gap in r²SCAN+rVV10 of a compound with moments on an open d shell can be several times too narrow.", "r²SCAN+rVV10 can choose the wrong magnetic order, or give one to a crystal that really has none."], "values": {"formation_energy_eV_per_atom": -0.625, "energy_above_hull_meV_per_atom": 0, "cohesive_energy_eV_per_atom": 3.89, "band_gap_eV": 1.34, "gap_is_direct": true, "least_direct_gap_eV": 1.34, "density_g_per_cm3": 2.89, "volume_Å3_per_atom": 20.25, "magnetic_order": "antiferromagnetic", "kind_of_order_is_decided_in_this_method": true, "net_moment_μB_per_formula_unit": 0.0, "dimensions_of_bonding": 2, "is_polar": false, "nearest_neighbours_Å": {"P–S": 2.02, "Cr–S": 2.39}, "neighbours": {"Cr": "6 S (2 at 2.39, 2 at 2.42 and 2 at 2.46 Å) [CrS₆ octahedron, angles 82 to 97°]", "P": "4 S (2 at 2.02 and 2 at 2.09 Å)", "S1": "1 P at 2.09 Å and 2 Cr at 2.42 Å", "S2": "1 P at 2.09 Å and 2 Cr at 2.46 Å", "S3": "1 P at 2.02 Å and 1 Cr at 2.39 Å (P–S–Cr 87°)"}, "shortest_distances_of_other_pairs_Å": {"Cr–Cr": 3.57}, "lowest_mixture_of_other_formulas": [{"formula": "P4S10", "space_group": "P-1", "share_of_atoms": 0.583, "formation_energy_eV_per_atom": -0.209, "structure_is_from": "the Materials Project"}, {"formula": "Cr2S3", "space_group": "R-3", "share_of_atoms": 0.417, "formation_energy_eV_per_atom": -1.059, "structure_is_from": "the Materials Project"}], "energy_above_that_mixture_meV_per_atom": -61}, "measured": ["Measured at an unlisted temperature, in space group C2: a = 10.871 Å, b = 7.254 Å, c = 6.140 Å and β = 91.88° (Diehl and Carpentier, Acta Crystallographica B 33, 1399, 1977; COD 2106187). The relaxed volume is 0.4% larger. The relaxed crystal is more symmetric than the measured one: its cell's shape differs by strains of up to 0.2%, and its atoms are displaced by up to 0.02 Å.", "The measured magnetic order is antiferromagnetic, with ferromagnetic layers coupled antiferromagnetically, at 3 K, by neutron diffraction, on a powder and a single crystal (Calder et al., arXiv:2006.12539, 2020).", "The measured ordered moment of its Cr atoms is 2.8 ± 0.1 μB, at 3 K, by neutron diffraction, on a powder (Calder et al., arXiv:2006.12539, 2020).", "The measured Néel temperature is 37.9 K, by magnetometry, on a single crystal (Lee et al., arXiv:2008.02466, 2020).", "The measured direction of the moments is mainly along the 6.1 Å axis, with a small component along the 10.9 Å axis, at 3 K, by neutron diffraction, on a powder (Calder et al., arXiv:2006.12539, 2020).", "The measured highest Raman-active phonon that isn't an LO mode is about 610 cm⁻¹, at room temperature, by Raman scattering, on a single crystal (Neal et al., 2021).", "A real order can be non-collinear, or repeat over a longer distance than any of the few arrangements that are calculated.", "An ordered moment that is measured by neutrons includes the orbital part, and in an antiferromagnet is lowered by zero-point fluctuations of the spins, while a calculated one is the spin within a sphere.", "Measured on CrPS4 (C2): density 2.88 g/cm³ (directly measured density).", "Measured: optical gap 1.4 eV (optical absorption edge).", "Measured on CrPS4 (C2): volume 20.16 Å³/atom (diffraction)."], "structure": {"cell": {"a": 10.879, "b": 7.267, "c": 6.15, "beta": 92.06}, "sites": [["Cr", "4g", 0, 0.2453, 0], ["P", "4i", 0.2024, 0, 0.8359], ["S", "4i", 0.1294, 0, 0.1457], ["S", "4i", 0.3935, 0, 0.8097], ["S", "8j", 0.1343, 0.2335, 0.7013]], "relaxed_in": "r²SCAN+rVV10", "before_relaxation": {"source": "a measured one from the Crystallography Open Database", "space_group": "C2", "cell": {"a": 10.871, "b": 7.254, "c": 6.14, "beta": 91.88}, "sites": [["Cr", "2a", 0, 0, 0], ["Cr", "2a", 0, 0.4905, 0], ["P", "4c", 0.2029, 0.2493, 0.8345], ["S", "4c", 0.1062, 0.7499, 0.1934], ["S", "4c", 0.1303, 0.248, 0.1452], ["S", "4c", 0.1335, 0.4821, 0.7007], ["S", "4c", 0.1347, 0.0153, 0.6993]]}}, "notes_on_the_results": {"notes": ["DFT reaches this structure both by itself and after a learned potential has taken the relaxation's first steps. No distortion of lower symmetry was looked for, except any that an order of spins or orbitals brings, so the crystal may be unstable against one.", "The crystal's relaxation began in space group C2 with 12 atoms in the primitive cell, and ended within 0.03 Å of the higher symmetry of space group C2/m.", "Through its 6 S, Cr shares edges with 2 Cr and 2 P, and corners with 2 P. Through its 4 S, P shares edges with 2 Cr, and corners with 2 Cr.", "The strongest bonds, judged by their lengths, form layers, and the shortest contact between those is S–S at 3.60 Å.", "The formation energy is relative to antiferromagnetic bcc Cr, black P (measured enthalpies usually start from red P or else from white P, which lies higher) and orthorhombic S₈."]}, "run_times": {"relaxation_and_ground_state": ["r²SCAN+rVV10 single point, 8 runs (12 atoms): from 5 s (48 k-points, light settings) to 11 s (48 k-points, spin-polarised, light settings) on 4 vCPUs (AMD EPYC), summing to 64 s.", "r²SCAN+rVV10 single point, 12 runs (spin-polarised, light settings): from 3 s (12 atoms, 64 k-points) to 9 s (48 atoms, 12 k-points) on 16 vCPUs (AMD EPYC), summing to 79 s.", "r²SCAN+rVV10 relaxation, 7 runs (spin-polarised): from 7 s (12 atoms, 30 k-points, 5 steps) to 27 s (24 atoms, 96 k-points, 2 steps) on 16 vCPUs (AMD EPYC), summing to 1.9 min.", "r²SCAN+rVV10 single point with band energies, 2 runs (24 atoms, 96 k-points, spin-polarised): 24 s (bands at 5 k-points) and 85 s (bands at 50 k-points) on 16 vCPUs (Intel Xeon).", "Together these used 84 vCPU-minutes."]}}